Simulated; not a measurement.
{"guest": "H", "face": "δ-Ni₂Si(100)", "about": "H on the face and between the atoms under it. That bears on whether it gathers at the face of a growing film of Ni2Si, or is buried in it. The face was cut from the crystal with a = 5.02, b = 3.71, c = 7.04 Å, with Ni outermost.", "coverage": "5 H atoms in the cell, or 9.6 on each nm². One goes under the face while the others stay on their sites.", "method": "Plane-wave PAW DFT in VASP 6.6.1, with its usual datasets at 450 eV. rev-vdW-DF2 made the structures, from the proposals of the learned potential PET-MAD. RPBE, BEEF-vdW and r²SCAN+rVV10 are single points on those, with all lengths scaled to each one's own lattice. The face is an ideal one, in a small cell with no other defect, and energies are electronic unless they say otherwise. The slab is Ni40Si20, 11.9 Å thick with its lowest 24 atoms held, in a cell of 0.52 nm² by 25.6 Å. Its k-mesh is 3×3 for structures and 4×5 shifted for energies, which are extrapolated from a Gaussian smearing of 0.2 eV, and have a dipole correction. The slab's runs have no spin, and each state was tested for a magnet from one start in rev-vdW-DF2. As the clean slab relaxed, an atom moved by 0.44 Å from the ideal cut. Against rev-vdW-DF2's, lengths are +1.2% in RPBE, +0.7% in BEEF-vdW, -0.9% in r²SCAN+rVV10. A depth is measured from the surface that a ball of radius 4 Å traces as it rolls over the film's nuclei. An atom is on the face where that is negative, shallow down to 2.15 Å, and deep from there to 4.3 Å.", "search": "PET-MAD relaxed 64 layers on the lone atom's sites, and DFT 3 of them. The layer is the lowest whose atoms all stay apart and on the face. The atom that goes under is PET-MAD's most weakly bound, among those whose removal moves no other by over 0.9 Å, if there are any. PET-MAD relaxed 480 starts of that atom, on the face and under it, and found 26 minima that leave the other atoms on their sites. DFT relaxed the lowest few of each zone. A zone's state is the lowest that ended there. Any structure in which whole planes of the film had slid was set aside, even if lower, since these values are for the unfaulted film. PET-MAD then tried 59 bands between near minima, and 48 pushes of the atom. A top is the highest saddle that DFT converged on the lowest route that was found between two states, and was followed down on both sides. A route may begin at any site on the face whose depth is less than −0.8 Å, since moves along the face are taken to be easier. A lower state or route may exist, and a hop this near the face needn't have the bulk's barrier.", "known_errors": ["Our check against measurements, mostly quoted ones, had only lone atoms in pure metals, with no halogen and only two on a lattice site. It added the interstitials' zero-point energies. For the deepest H's energy against the enthalpy of solution in the bulk, in 14 cases (H), rev-vdW-DF2 was off by a mean 0.11 eV (24% of their mean size), and by 21% in the changes between them, which met our mark. The first figure is 42% in RPBE, 52% in BEEF-vdW and 23% in r²SCAN+rVV10. For the face's state against the deepest, beside the enthalpy of segregation, in 15 cases (C, S, Si and H), rev-vdW-DF2 was off by a mean 0.29 eV (23% of their mean size), and by 56% in the changes between them, which missed our mark. The first figure is 25% in RPBE, 25% in BEEF-vdW and 30% in r²SCAN+rVV10. Those on a lattice site were off by 0.70 eV (50%) and 0.75 eV (79%), against measurements that we had marked beforehand as weak.", "For the barriers against measured ones, most of which are of diffusion in the bulk and were set beside the inner hop's, in 15 cases (C, H, N and O), rev-vdW-DF2 was off by a mean 0.24 eV (18% of their mean size), and by 34% in the changes between them, which missed our mark. The first figure is 17% in RPBE, 19% in BEEF-vdW and 19% in r²SCAN+rVV10.", "In random samples, the differences between a case's states and tops moved by a mean 0.01 eV (1% of their mean size) and at most 0.10 eV, in 174 cases, with two more k-points each way in rev-vdW-DF2. Lone atoms' formation energies then moved by a mean 0.01 eV (1% of their mean size) and at most 0.14 eV, in 171 cases. The Bader charges' grid wasn't tested.", "Our DFT code, a second code with its own datasets, differed on the energies between states and tops by a mean 0.02 eV (1% of their mean size) and at most 0.14 eV, in 122 cases, and in r²SCAN+rVV10 by a mean 0.02 eV (1% of their mean size) and at most 0.15 eV, in 122 cases. It didn't repeat the formation energies.", "On lattice sites, a larger slab moved those differences in rev-vdW-DF2 by a mean 0.11 eV (13% of their mean size) and at most 0.53 eV, in 18 cases, and the formation energies by a mean 0.09 eV (5% of their mean size) and at most 0.59 eV, in 20 cases.", "Between the atoms, a larger slab moved those differences in rev-vdW-DF2 by a mean 0.08 eV (4% of their mean size) and at most 0.37 eV, in 9 cases, and the formation energies by a mean 0.05 eV (4% of their mean size) and at most 0.20 eV, in 9 cases.", "With three times the starts, on the same potential, 1 of 119 states and 1 of 15 tops were new or over 0.05 eV lower."], "states": {"on the face": {"mean_formation_energy_eV": {"from": "½ H2, in the gas", "rev-vdW-DF2": -0.25, "RPBE": -0.1, "BEEF-vdW": -0.08, "r²SCAN+rVV10": -0.34, "range": "0.26 eV, 135% of their mean size", "signs": "agree"}, "in_rev-vdW-DF2": {"depth_Å": -1.3, "height_over_the_clean_face's_outermost_atoms_Å": 0.7, "nearest_neighbours_Å": {"Ni": [1.59], "Si": [1.7]}, "nearest_other_guest_Å": 2.19, "bader_charge_e": -0.41, "largest_move_of_a_film_atom_Å": 0.3, "strain_energy_of_the_film_without_its_guests_on_the_structures_mesh_eV": 0.38, "wavenumbers_cm-1": "415 1095 1530", "it_and_its_neighbours_Å": "H 0.00 0.00 0.70; Ni -1.04 -0.55 -0.37; Si 1.03 0.54 -0.54; H -3.69 2.25 0.84; H 1.93 1.01 0.95; H -2.01 -1.06 0.87; H 0.07 4.23 0.88"}}, "shallow": {"energy_over_that_on_the_face_eV": {"rev-vdW-DF2": 0.84, "RPBE": 0.82, "BEEF-vdW": 0.86, "r²SCAN+rVV10": 0.91, "range": "0.09 eV, 10% of their mean size", "signs": "agree"}, "in_rev-vdW-DF2": {"depth_Å": 1.01, "height_over_the_clean_face's_outermost_atoms_Å": -1.54, "nearest_neighbours_Å": {"Ni": [1.67, 1.71, 1.78, 1.83, 1.99], "Si": [1.94]}, "nearest_other_guest_Å": 2.5, "bader_charge_e": -0.2, "largest_move_of_a_film_atom_Å": 0.27, "strain_energy_of_the_film_without_its_guests_on_the_structures_mesh_eV": 0.53, "wavenumbers_cm-1": "451 882 1107", "it_and_its_neighbours_Å": "H 0.00 0.00 -1.54; Ni 1.19 0.75 -2.44; Ni 0.60 0.43 -0.01; Ni 0.56 -1.69 -1.41; Ni -1.06 -0.45 -2.96; Si -1.51 -0.67 -0.51; Ni -1.20 1.59 -1.39; H 1.84 1.10 0.85; H -0.62 -0.24 0.87; H 3.53 -2.23 0.89; H 1.11 -3.49 0.87"}}, "deep": {"energy_over_that_on_the_face_eV": {"rev-vdW-DF2": 1.07, "RPBE": 1.05, "BEEF-vdW": 1.09, "r²SCAN+rVV10": 1.15, "range": "0.10 eV, 9% of their mean size", "signs": "agree"}, "in_rev-vdW-DF2": {"depth_Å": 3.26, "height_over_the_clean_face's_outermost_atoms_Å": -3.96, "nearest_neighbours_Å": {"Ni": [1.65, 1.7, 1.79, 1.88, 2.01], "Si": [1.94]}, "nearest_other_guest_Å": 4.81, "bader_charge_e": -0.19, "largest_move_of_a_film_atom_Å": 0.25, "strain_energy_of_the_film_without_its_guests_on_the_structures_mesh_eV": 0.44, "wavenumbers_cm-1": "382 769 1199", "it_and_its_neighbours_Å": "H 0.00 0.00 -3.96; Ni -1.27 -0.54 -4.87; Ni -0.65 -0.21 -2.40; Ni 1.14 -1.37 -3.78; Ni 1.02 0.66 -5.40; Si 1.43 0.88 -2.99; Ni -0.58 1.91 -3.77; H 1.77 -3.15 0.88; H 3.83 2.15 0.90; H 0.05 0.16 0.85; H -2.38 -1.14 0.89"}}}, "barriers": {"rates": "By transition-state theory for one atom, at kT/h over the highest in free energy of the top and the two states, with no tunnelling or count of equivalent paths. Only that atom vibrates, harmonically and as in rev-vdW-DF2, with modes under 50 cm⁻¹ raised to that. At a top it has the two modes across its own motion.", "°C": [200, 300, 400], "from the face to the shallow state": {"route": "PET-MAD's route has 2 saddles, of which DFT tried the highest 2. DFT tried the tops of 3 routes.", "inward": {"barrier_eV": {"rev-vdW-DF2": 1.22, "RPBE": 1.18, "BEEF-vdW": 1.18, "r²SCAN+rVV10": 1.33, "range": "0.15 eV, 12% of their mean size"}, "rev-vdW-DF2_zero_point_change_to_the_top_eV": -0.02, "rev-vdW-DF2_prefactor_at_300_°C_per_s": "8.0e+12", "log10_rate_constant_per_s": {"rev-vdW-DF2": [0.1, 2.4, 4.0], "RPBE": [0.5, 2.7, 4.3], "BEEF-vdW": [0.5, 2.7, 4.3], "r²SCAN+rVV10": [-1.1, 1.4, 3.1], "range": [1.6, 1.3, 1.2]}}, "outward": {"barrier_eV": {"rev-vdW-DF2": 0.38, "RPBE": 0.35, "BEEF-vdW": 0.32, "r²SCAN+rVV10": 0.42, "range": "0.10 eV, 27% of their mean size"}, "rev-vdW-DF2_zero_point_change_to_the_top_eV": 0.02, "rev-vdW-DF2_prefactor_at_300_°C_per_s": "7.6e+12", "log10_rate_constant_per_s": {"rev-vdW-DF2": [8.6, 9.4, 9.9], "RPBE": [8.9, 9.6, 10.1], "BEEF-vdW": [9.2, 9.9, 10.4], "r²SCAN+rVV10": [8.2, 9.0, 9.6], "range": [1.0, 0.9, 0.8]}}, "top_in_rev-vdW-DF2": {"depth_Å": 0.2, "height_over_the_clean_face's_outermost_atoms_Å": -0.75, "nearest_neighbours_Å": {"Ni": [1.54, 1.55, 1.96], "Si": [1.82]}, "nearest_other_guest_Å": 2.37, "bader_charge_e": -0.28, "largest_move_of_a_film_atom_Å": 0.44, "strain_energy_of_the_film_without_its_guests_on_the_structures_mesh_eV": 1.01, "wavenumbers_cm-1": "894 1830", "it_and_its_neighbours_Å": "H 0.00 0.00 -0.75; Ni 0.67 -1.05 0.16; Ni -1.31 0.50 -1.41; Si 0.73 1.65 -0.97; Ni 1.01 -0.42 -2.37; H -0.05 3.25 0.88; H -2.43 1.95 0.84; H 1.78 -0.05 0.88; H -0.72 -1.52 0.92"}, "minima_on_its_two_sides_in_rev-vdW-DF2": {"outer": {"is": "on the face", "depth_Å": -0.76, "eV_against_the_top_on_the_structures_mesh": -0.97}, "inner": {"is": "shallow", "depth_Å": 1.04, "eV_against_the_top_on_the_structures_mesh": -0.37}}}, "from the shallow state to the deep state": {"route": "PET-MAD's route has 3 saddles, of which DFT tried the highest 3. DFT tried the tops of 3 routes.", "inward": {"no_single_barrier_or_rate": "In rev-vdW-DF2 on the structures' mesh, the route passes a minimum 0.60 eV under this state, at a depth of -0.8 Å, from which it has to climb 1.20 eV. That minimum would hold the atom, and the top's height wouldn't give the time that this way takes.", "top_over_this_state_eV": {"rev-vdW-DF2": 0.6, "RPBE": 0.6, "BEEF-vdW": 0.62, "r²SCAN+rVV10": 0.66, "range": "0.06 eV, 10% of their mean size"}}, "outward": {"no_single_barrier_or_rate": "In rev-vdW-DF2 on the structures' mesh, the route passes a minimum 0.83 eV under this state, at a depth of -0.8 Å, from which it has to climb 0.60 eV. That minimum would hold the atom, and the top's height wouldn't give the time that this way takes.", "top_over_this_state_eV": {"rev-vdW-DF2": 0.37, "RPBE": 0.37, "BEEF-vdW": 0.38, "r²SCAN+rVV10": 0.42, "range": "0.05 eV, 13% of their mean size"}}, "top_in_rev-vdW-DF2": {"depth_Å": 2.42, "height_over_the_clean_face's_outermost_atoms_Å": -3.1, "nearest_neighbours_Å": {"Ni": [1.53, 1.54], "Si": [1.76]}, "nearest_other_guest_Å": 4.2, "bader_charge_e": -0.31, "largest_move_of_a_film_atom_Å": 0.29, "strain_energy_of_the_film_without_its_guests_on_the_structures_mesh_eV": 0.6, "wavenumbers_cm-1": "1136 1852", "it_and_its_neighbours_Å": "H 0.00 0.00 -3.10; Ni 0.56 1.22 -3.84; Ni 0.64 -1.16 -2.32; Si -1.65 0.13 -3.70; H -0.54 2.56 0.86; H -2.98 1.31 0.90; H 1.13 -0.62 0.90; H -1.34 -1.85 0.89"}, "minima_on_its_two_sides_in_rev-vdW-DF2": {"outer": {"is": "shallow", "depth_Å": 1.85, "eV_against_the_top_on_the_structures_mesh": -0.4}, "inner": {"is": "deep", "depth_Å": 3.26, "eV_against_the_top_on_the_structures_mesh": -0.37}}}}, "doubts": ["Some of these results are doubtful; see the notes after them."], "notes_on_the_results": {"doubts": ["The clean slab may be a magnet, as its test with spin gave no usable energy.", "The state on the face isn't the lowest that was found. A structure with two guests bonded lies 0.07 eV lower, in rev-vdW-DF2 on the structures' mesh, and such structures weren't sought for themselves."]}, "run_times": ["rev-vdW-DF2 single points on a crystal at several volumes in VASP (12 atoms): 1,033 s on 16 vCPUs (AMD EPYC).", "RPBE single points on a crystal at several volumes in VASP (12 atoms): 621 s on 16 vCPUs (AMD EPYC).", "BEEF-vdW single points on a crystal at several volumes in VASP (12 atoms): 1,097 s on 16 vCPUs (AMD EPYC).", "r²SCAN+rVV10 single points on a crystal at several volumes in VASP (12 atoms): 1,146 s on 16 vCPUs (AMD EPYC).", "a search with the learned potential PET-MAD, 9 runs (60 to 65 atoms): 7 to 2,150 s each on 16 vCPUs (AMD EPYC, Intel Xeon).", "rev-vdW-DF2 relaxation of a slab in VASP, with the learned potential PET-MAD choosing the steps, 18 runs (60 to 65 atoms): 472 to 1,832 s each on 16 vCPUs (AMD EPYC, Intel Xeon).", "rev-vdW-DF2 single point on a slab in VASP, with Bader's charges by critic2, 9 runs (60 to 65 atoms): 460 to 1,131 s each on 16 vCPUs (AMD EPYC, Intel Xeon).", "RPBE, BEEF-vdW and r²SCAN+rVV10 single points on a slab in VASP, 6 runs (60 to 65 atoms): 2,686 to 4,618 s each on 16 vCPUs (AMD EPYC, Intel Xeon).", "rev-vdW-DF2 test for spin in VASP (60 atoms): 5,848 s on 16 vCPUs (AMD EPYC).", "rev-vdW-DF2 test for spin, force constants of a guest, and single point without it in VASP, 6 runs (65 atoms): 2,211 to 7,731 s each on 16 vCPUs (AMD EPYC, Intel Xeon).", "rev-vdW-DF2 search for a saddle in VASP, with the learned potential PET-MAD choosing the steps, 9 runs (65 atoms): 1,178 to 1,688 s each on 16 vCPUs (AMD EPYC, Intel Xeon).", "rev-vdW-DF2 relaxations from a saddle's two sides in VASP, with the learned potential PET-MAD choosing the steps, 2 runs (65 atoms): 2,204 to 2,404 s each on 16 vCPUs (AMD EPYC, Intel Xeon).", "rev-vdW-DF2 relaxation of a molecule, and its single points in four functionals, in VASP (2 atoms): 132 s on 16 vCPUs (AMD EPYC)."]}